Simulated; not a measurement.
{"formula": "Sr2Ca2Zn3", "space_group": "R-3m", "property": "Bader charges", "method": {"name": "r²SCAN, with Bader's analysis of the density", "program": "our DFT code", "known_error": "In our tests on over 100 crystals, our DFT code's and VASP's mean charges of an element differed by 0.01 e in the median, and by about 0.3 e at most, in perchlorates, where our DFT code's match a calculation with all the electrons."}, "notes": ["Sites are numbered by element in the order of the structure's list, and are given only where an element's atoms differ by 0.05 e or more.", "A Bader charge is not an oxidation state: in a salt it's usually smaller, and in an alloy it also counts how the atoms share the space.", "Our own script averages the atoms' charges, and gives any maximum of the density on a bond between two like atoms of a non-metal or metalloid to those atoms.", "Electrons between the atoms, as in an electride, count as an atom's unless the density has a maximum there."], "values": {"mean_charges_e": {"Sr": 1.15, "Ca": 1.26, "Zn": -1.6}, "charges_of_unlike_sites_e": {"Zn1": -1.36, "Zn2": -1.73}, "mean_basin_volumes_Å3": {"Sr": 26.6, "Ca": 17.0, "Zn": 42.4}}, "structure": {"cell": {"a": 5.252, "c": 26.911}, "sites": [["Sr", "6c", 0, 0, 0.1222], ["Ca", "6c", 0, 0, 0.3708], ["Zn", "3a", 0, 0, 0], ["Zn", "6c", 0, 0, 0.2567]], "relaxed_in": "r²SCAN", "starting_structure": "a calculated one from the Alexandria database"}, "ground_state": {"method": "r²SCAN", "program": "our DFT code", "energy_above_hull_meV_per_atom": 68, "magnetic_order": "none"}, "run_times": {"this_property": ["Our DFT code, r²SCAN single point with Bader charges (7 atoms, 500 k-points): 30 s on 4 vCPUs (Intel Xeon)."]}}